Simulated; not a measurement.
{"formula": "RhAs3", "space_group": "Im-3", "property": "the elastic constants, and the bulk, shear and Young's moduli", "method": {"name": "small strains, starting from the crystal as relaxed in MS2", "program": "VASP 6.6.1", "run_in": "MS2", "as_run": ["VASP strained the relaxed crystal, in MS2."], "in_general": "The cell is strained slightly along each independent direction, its atoms are relaxed, and the elastic constants are read from the stresses, in the ground state's own method and magnetic order. The moduli are Hill's means for a dense polycrystal at 0 K. They say how a perfect crystal gives at first, and nothing of when it yields or breaks. Our DFT code, VASP or ABINIT gives the forces and stresses, and our own scripts fit the constants to them. Outside our DFT code they also relax the atoms, and they correct VASP's stress for its cutoff."}, "notes": ["VASP strained the relaxed crystal, in MS2."], "structure": {"cell": {"a": 8.437}, "sites": [["Rh", "8c", 0.25, 0.25, 0.25], ["As", "24g", 0, 0.1455, 0.3494]], "relaxed_in": "MS2", "starting_structure": "a measured one from the Crystallography Open Database"}, "values": {"bulk_modulus_in_GPa": 131, "shear_modulus_in_GPa": 84, "Young's_modulus_in_GPa": 207}, "notes_on_the_results": {"notes": ["Elastic constants in GPa (atoms relaxed under strains of about 2%): C₁₁ = 251, C₁₂ = 70.6, C₄₄ = 80.1.", "A polycrystal, by Hill's mean: bulk modulus 131 GPa, shear modulus 84.0 GPa, Young's modulus 207 GPa, Poisson's ratio 0.24."]}, "run_times": {"this_calculation": ["The learned potential PET-OMat, finite-difference Hessian to precondition DFT's relaxation, 2 runs (16 atoms): 14 s each on 4 vCPUs (AMD EPYC).", "VASP, MS2 relaxation in a fixed cell for the elastic constants, 2 runs (16 atoms, 8×8×8 k-mesh, 3 steps): 32 to 51 min each on 32 vCPUs.", "Together these used 44 vCPU-hours."]}}